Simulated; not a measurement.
{"formula": "K4TlI5", "space_group": "I4/mmm", "property": "Bader charges", "method": {"name": "r²SCAN+rVV10, with Bader's analysis of the density", "program": "our DFT code", "known_error": "In our tests on over 100 crystals, our DFT code's and VASP's mean charges of an element differed by 0.01 e in the median, and by about 0.3 e at most, in perchlorates, where our DFT code's match a calculation with all the electrons."}, "notes": ["Sites are numbered by element in the order of the structure's list, and are given only where an element's atoms differ by 0.05 e or more.", "A Bader charge is not an oxidation state: in a salt it's usually smaller, and in an alloy it also counts how the atoms share the space.", "Our own script averages the atoms' charges, and gives any maximum of the density on a bond between two like atoms of a non-metal or metalloid to those atoms.", "The values leave out spin–orbit coupling.", "The remaining notes are on the crystal's structure and ground state.", "Without spin–orbit coupling, the gap in r²SCAN+rVV10 of a halide of Tl or Pb is typically about 10% too narrow.", "With spin–orbit coupling a gap in r²SCAN+rVV10 is usually too narrow, so it needn't be nearer the real one than the gap without."], "structure": {"cell": {"a": 4.944, "c": 35.001}, "sites": [["K", "4e", 0, 0, 0.2001], ["K", "4e", 0, 0, 0.4005], ["Tl", "2a", 0, 0, 0], ["I", "2b", 0, 0, 0.5], ["I", "4e", 0, 0, 0.1], ["I", "4e", 0, 0, 0.3002]], "relaxed_in": "r²SCAN+rVV10", "starting_structure": "a calculated one from the Alexandria database"}, "values": {"mean_charges_e": {"K": 0.83, "Tl": 0.59, "I": -0.78}, "charges_of_unlike_sites_e": {"I1": -0.67, "I2": -0.79, "I3": -0.83}, "mean_basin_volumes_Å3": {"K": 22.8, "Tl": 34.2, "I": 60.4}}, "ground_state": {"method": "r²SCAN+rVV10", "program": "our DFT code", "energy_above_hull_meV_per_atom": 4, "magnetic_order": "none"}, "run_times": {"this_property": ["Our DFT code, r²SCAN+rVV10 single point with Bader charges (10 atoms, 128 k-points): 34 s on 4 vCPUs (Intel Xeon)."]}}